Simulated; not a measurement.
{"formula": "Zr4Zn2O", "space_group": "C2/m", "property": "shifts of the vibrations at Γ with pressure", "method": {"name": "harmonic modes at Γ, from force constants by perturbation theory in r²SCAN, in cells with 2% less and more volume, with the shape and atoms relaxed", "program": "The DFT code, with our own scripts for the modes and their slopes", "known_error": "In our only test on a metal, Sb, the slope was nearly twice the measured one, while in 14 insulators without moments, half of 62 measured slopes, all under 10 cm⁻¹ per GPa, were met within 0.4."}, "notes": ["A Grüneisen parameter is −d ln ν/d ln V, and a slope is that times the frequency over the bulk modulus, both at zero pressure and 0 K.", "In our tests, two codes' Grüneisen parameters differed by up to 0.15 for lines above 170 cm⁻¹, and mostly by up to 0.4 for those from 90 to 150, and none under 90 was compared. For a line near 90 cm⁻¹ that pressure softens fast, they were −5.9 and −4.4.", "In our tests on 20 non-magnetic metals in r²SCAN, 1.5 times the k-points along each axis changed the highest line's Grüneisen parameter by 3% or less in 18, and by 10 and 14% in the other two.", "The cell's angles change too, so the axes' changes needn't add up to the volume's.", "The k-points can move a metal's low modes far: in our tests a denser mesh raised one by half in one metal, and made a large imaginary one real in another."], "caution": "Some of these results are doubtful; see the notes after them.", "values": {"highest_mode_slope_cm-1_per_GPa": 6.4, "highest_mode_gruneisen_parameter": 1.89, "least_gruneisen_parameter_of_modes_from_50_cm-1": 1.0, "modes": [{"frequency_cm-1": 114, "symmetry": "Bu", "allowed_in": "infrared", "gruneisen_parameter": 1.1, "slope_cm-1_per_GPa": 1.0, "kinetic_energy_and_motion": "Zr 86%"}, {"frequency_cm-1": 120, "symmetry": "Ag", "allowed_in": "Raman", "gruneisen_parameter": 1.0, "slope_cm-1_per_GPa": 0.9, "kinetic_energy_and_motion": "Zn 57%, Zr 43%"}, {"frequency_cm-1": 122, "symmetry": "Bg", "allowed_in": "Raman", "gruneisen_parameter": 1.4, "slope_cm-1_per_GPa": 1.3, "kinetic_energy_and_motion": "Zn 58%, Zr 42%"}, {"frequency_cm-1": 130, "symmetry": "Ag", "allowed_in": "Raman", "gruneisen_parameter": 1.7, "slope_cm-1_per_GPa": 1.7, "kinetic_energy_and_motion": "Zr 97%"}, {"frequency_cm-1": 156, "symmetry": "Ag", "allowed_in": "Raman", "gruneisen_parameter": 1.4, "slope_cm-1_per_GPa": 1.7, "kinetic_energy_and_motion": "Zr 85%"}, {"frequency_cm-1": 161, "symmetry": "Au", "allowed_in": "infrared", "gruneisen_parameter": 1.2, "slope_cm-1_per_GPa": 1.5, "kinetic_energy_and_motion": "Zr 61%, Zn 37%"}, {"frequency_cm-1": 162, "symmetry": "Bu", "allowed_in": "infrared", "gruneisen_parameter": 1.4, "slope_cm-1_per_GPa": 1.7, "kinetic_energy_and_motion": "Zn 54%, Zr 45%"}, {"frequency_cm-1": 163, "symmetry": "Bg", "allowed_in": "Raman", "gruneisen_parameter": 1.0, "slope_cm-1_per_GPa": 1.3, "kinetic_energy_and_motion": "Zr 100%"}, {"frequency_cm-1": 167, "symmetry": "Au", "allowed_in": "infrared", "gruneisen_parameter": 1.5, "slope_cm-1_per_GPa": 1.9, "kinetic_energy_and_motion": "Zr 62%, Zn 38%"}, {"frequency_cm-1": 171, "symmetry": "Bg", "allowed_in": "Raman", "gruneisen_parameter": 1.83, "slope_cm-1_per_GPa": 2.4, "kinetic_energy_and_motion": "Zr 58%, Zn 42%"}, {"frequency_cm-1": 185, "symmetry": "Ag", "allowed_in": "Raman", "gruneisen_parameter": 1.86, "slope_cm-1_per_GPa": 2.6, "kinetic_energy_and_motion": "Zr 62%, Zn 38%"}, {"frequency_cm-1": 193, "symmetry": "Bu", "allowed_in": "infrared", "gruneisen_parameter": 1.63, "slope_cm-1_per_GPa": 2.4, "kinetic_energy_and_motion": "Zr 60%, Zn 36%"}, {"frequency_cm-1": 209, "symmetry": "Bu", "allowed_in": "infrared", "gruneisen_parameter": 1.63, "slope_cm-1_per_GPa": 2.6, "kinetic_energy_and_motion": "Zr 52%, Zn 48%"}, {"frequency_cm-1": 224, "symmetry": "Ag", "allowed_in": "Raman", "gruneisen_parameter": 1.6, "slope_cm-1_per_GPa": 2.7, "kinetic_energy_and_motion": "Zr 77%, Zn 23%"}, {"frequency_cm-1": 256, "symmetry": "Ag", "allowed_in": "Raman", "gruneisen_parameter": 1.74, "slope_cm-1_per_GPa": 3.4, "kinetic_energy_and_motion": "Zn 64%, Zr 36%"}, {"frequency_cm-1": 356, "symmetry": "Bu", "allowed_in": "infrared", "gruneisen_parameter": 1.83, "slope_cm-1_per_GPa": 5.0, "kinetic_energy_and_motion": "O 92%; stretches Zr–O"}, {"frequency_cm-1": 425, "symmetry": "Bu", "allowed_in": "infrared", "gruneisen_parameter": 1.64, "slope_cm-1_per_GPa": 5.3, "kinetic_energy_and_motion": "O 93%; stretches Zr–O"}, {"frequency_cm-1": 440, "symmetry": "Au", "allowed_in": "infrared", "gruneisen_parameter": 1.89, "slope_cm-1_per_GPa": 6.4, "kinetic_energy_and_motion": "O 95%; stretches Zr–O"}], "bulk_modulus_GPa": 131, "percent_change_of_axes_for_1_percent_of_volume": {"a": 0.35, "b": 0.3, "c": 0.35}}, "structure": {"cell": {"a": 11.202, "b": 3.385, "c": 7.944, "beta": 125.4}, "sites": [["Zr", "4i", 0.0971, 0, 0.3514], ["Zr", "4i", 0.3479, 0, 0.9464], ["Zn", "4i", 0.3782, 0, 0.3343], ["O", "2a", 0, 0, 0]], "relaxed_in": "r²SCAN", "starting_structure": "a calculated one from the Alexandria database"}, "ground_state": {"method": "r²SCAN", "program": "dft", "energy_above_hull_meV_per_atom": 26, "magnetic_order": "none"}, "notes_on_the_results": {"notes": ["If it's really a metal, free electrons largely hide the infrared lines.", "A separate calculation of its harmonic spectrum, by frozen waves, found no imaginary mode at its own wavevectors."]}, "run_times": {"this_property": ["r²SCAN relaxation in a fixed cell, 5 runs (7 atoms, 756 k-points): from 26 s (2 steps) to 96 s (3 steps) on 4 vCPUs, summing to 4.5 min.", "r²SCAN relaxation in a fixed cell, 4 runs (7 atoms, 756 k-points, 2 steps): 13 to 20 s each on 16 vCPUs (Intel Xeon), summing to 70 s.", "r²SCAN DFPT Γ-point phonons with their ground state, 3 runs (7 atoms, 756 k-points): 19 to 29 min each on 16 vCPUs (Intel Xeon), summing to 77 min.", "Together these used 21 vCPU-hours."]}}